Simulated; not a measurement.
{"formula": "RbAg2TaS4", "space_group": "Ama2", "property": "band gap", "method": {"name": "HSE06, without phonons or spin–orbit coupling, but for the values that name the coupling", "program": "dft", "known_error": "In our tests on nine compounds of Cu with an early transition metal, HSE06 was usually too wide, by 0.3 eV on average, and in two such oxides of Ag it was within 0.25."}, "notes": ["HSE06's band edges were sought on its k-mesh, at points where the ground state's bands lie at or near their edges, and where its own levels pointed to a narrower gap. So a place that symmetry doesn't fix is usually taken from those bands, and is only rough.", "The change that spin–orbit coupling makes to the gap is from HSE06 made self-consistent with it.", "Coordinates of k are in the reciprocal axes of the conventional cell."], "values": {"band_gap_eV": 3.04, "gap_type": "indirect", "valence_top_at": "near k = (0.26, 0.5, 0.5)", "conduction_bottom_at": "zone-boundary point k = (0, 1, 0)", "least_direct_gap_eV": 3.09, "least_direct_gap_at": "near k = (0, 0, 0.44)", "band_gap_with_spin_orbit_eV": 3.0, "least_direct_gap_with_spin_orbit_eV": 3.06}, "structure": {"cell": {"a": 7.678, "b": 19.075, "c": 5.926}, "sites": [["Rb", "4b", 0.25, 0.1765, 0], ["Ag", "4a", 0, 0, 0.3195], ["Ag", "4b", 0.25, 0.3829, 0.2496], ["Ta", "4b", 0.25, 0.3822, 0.7485], ["S", "4b", 0.25, 0.2841, 0.5316], ["S", "4b", 0.25, 0.4834, 0.5287], ["S", "8c", 0.0016, 0.3778, 0.9695]], "relaxed_in": "r²SCAN+rVV10", "starting_structure": "a guess, made by putting other elements into another crystal's structure, and relaxing or resizing it with learned potentials"}, "ground_state": {"method": "r²SCAN+rVV10", "program": "dft", "energy_above_hull_meV_per_atom": 13, "band_gap_eV": 2.38, "band_gap_with_spin_orbit_eV": 2.35, "magnetic_order": "none"}, "run_times": {"this_property": ["HSE06 single point with band energies, 2 runs (16 atoms): 25 s (36 k-points, bands at 6 k-points) and 32 s (15 k-points, bands at 3 k-points) on 16 vCPUs.", "HSE06+SOC single point with band energies (16 atoms, 15 k-points, bands at 3 k-points): 3.0 min on 32 vCPUs (Intel Xeon).", "Together these used 1.9 vCPU-hours."]}}